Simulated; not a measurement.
{"property": "core-level binding energies and their shifts (XPS)", "surface": "hydroxylated α-Al₂O₃(0001), with 15.3 bridging OH per nm²", "species": "aniline (aniline), adsorbed whole. No atom of it is within bonding distance of the surface. It accepts 1 hydrogen bond.", "structure_from": "r²SCAN+rVV10 in our DFT code relaxed it, after a search with a learned potential. It's the lowest structure found in which the adsorbate stays whole, and its reactions, which may lead lower, weren't searched for. In that functional it lies at -0.74 eV from the clean slab and the free adsorbate.", "series": ["Core levels after adsorption of ammonia and the primary amines, RNH2, on hydroxylated α-Al₂O₃(0001), with 15.3 bridging OH per nm², changing the group R", "Core levels after adsorption of substituted benzenes on hydroxylated α-Al₂O₃(0001), with 15.3 bridging OH per nm², changing the substituent", "Core levels after adsorption of aniline on hydroxylated crystalline oxides, changing the oxide", "Core levels after adsorption of aniline on hydroxylated Al₂O₃, changing its form and face", "Core levels after adsorption of aniline on the metals, nitrides and oxides that meet in selective deposition, changing the surface", "Core levels after adsorption of aniline on α-Al₂O₃(0001), changing how the surface is ended"], "slab": "The slab was cut from the bulk crystal, with 4 Al–O₃–Al layers, of which the lowest is held. Each outer Al was replaced by three H. Its back is bare and relaxed. Here its cell has 49 Al, 84 O, 28 H, N and 6 C in all, on 1.37 nm², which makes 0.73 of the added species per nm².", "definition": "A binding energy is the energy that takes one electron out of that atom's core shell, with the other electrons relaxed and the nuclei held, as in the main line of an X-ray photoelectron spectrum (XPS). It counts from the clean face's vacuum level, with the substrate's own lines held where they are on the clean face, as spectra are aligned in practice. A measured spectrum counts from the sample's Fermi level, and so lies several eV lower, so it's the distances between the lines here, the substrate's included, that compare with one. A shift is this line less the other, so that a positive one is a higher binding energy. Its initial-state part is the change in the depth of the shell's Kohn–Sham level without a hole, and its final-state part is the rest, which is negative where the hole is better screened. Satellites, multiplets and vibrations are left out.", "method": "Plane-wave PAW DFT in VASP 6.6.1, in r²SCAN, HSE06 and PBEsol, all on that one structure, with a cutoff of 450 eV, real-space projectors, Gaussian smearing of 0.05 eV, the Γ point, and the Coulomb kernel cut off across the vacuum. The PAW files are Al_GW, O, H, N_GW and C. Each energy is the difference of two self-consistent total energies, with and without the hole (ΔSCF). The hole is spherical and has no spin, and the rest of the core is frozen. The runs have no spin. The electron leaves the slab. Our own classical correction turns the thin slab, with a hole in every cell, into a thick solid with one hole. It treats the hole as a charge in a layered dielectric (after Komsa and Pasquarello, Phys. Rev. Lett. 110, 095505, 2013), whose permittivity is the slab's own answer to a field in r²SCAN. With a hole the bands' fillings are held, with few or no empty bands, so VASP's warnings of too few bands and of their order are expected. The energy is minimised until a step gains under 3 meV, or for at most 16 steps (twice, if those still gain over 30), in PBEsol from the ground state's orbitals, and then in each other functional from the last one's. That aims at the state which grows out of the ground state, though where the hole pulls an empty level down, electrons can drift into it. Charges are Bader's, from critic2, and count the hole's own. They're only a rough guide to a shift, since a hole makes its atom's basin swell, and the border between two atoms of one element moves easily. So a species' gain of Bader electrons overstates what the hole draws from the slab, most of all where its atom is bonded to the surface. A bond here is a distance within about 0.4 Å of the sum of two covalent radii.", "scale": "The calculation gives only differences, so each functional is made to match one measured line of each element, which no shift depends on: N 1s at 405.52 eV in NH3 gas (as given by Jana and Herbert, 2023); C 1s at 290.84 eV in CH4 gas (as given by Wang and Chong, 2025); Al 2p3/2 at 72.7 eV from the Fermi level in aluminium (as given by Preobrajenski et al., 2021), with HSE06 made to match r²SCAN on AlCl3 gas instead; O 1s at 539.9 eV in H2O gas (as given by Ozaki et al., 2016). ", "known_errors": "Our lab check was on OH, water and small molecules on oxides, half of them on TiO₂. r²SCAN missed 14 measured shifts between two lines of one element in one sample by 0.30 eV on average, or 11% of their mean size (HSE06 by 0.31 eV and PBEsol by 0.29 eV), and by 1.1 at most, and had the right sign in 14 of the 14 of 0.2 eV or more. It missed 4 distances between lines of unlike elements by 0.34 eV on average, or 0.16% (HSE06 by 0.26 eV and PBEsol by 0.53 eV), and by 0.5 at most. That met our own marks. The scale of Al is set in a metallic crystal, and carries over to other materials less well. On such scales r²SCAN's binding energies of gases were off from measurements by -0.1 to +0.1 eV for Sn, -1.2 to -0.3 eV for Ti, -1.1 to -0.3 eV for Cr, +0.3 to +0.4 eV for Fe and +0.2 to +0.9 eV for Co (at most 0.3%), and no other element was tested. A distance between such a line and another element's has that error too, and shifts between like compounds should be surer. On the molecules by which we chose the PAW files, r²SCAN's shifts differed on average from those of all-electron PySCF, whose whole core relaxes, by 0.04 eV for N (1%; 8 molecules; 0.02 eV in the final-state part alone), 0.05 eV for C (1%; 10 molecules; 0.03 eV in the final-state part alone), 0.15 eV for Al (6%; 6 molecules; 0.09 eV in the final-state part alone) and 0.03 eV for O (2%; 8 molecules; 0.05 eV in the final-state part alone). In tests on a few insulators and semiconductors, a line moved by 0.03 eV on average and 0.16 at most with the holes twice as far apart, at the same coverage (21 holes, in PBEsol); by 0.03 eV on average and 0.10 at most with a thicker slab (9 holes, in PBEsol); by 0.01 eV on average and 0.08 at most with a finer k-mesh (15 holes, in PBEsol); by 0.03 eV on average and 0.13 at most with a cutoff of 600 eV and exact projectors (9 holes, in r²SCAN). Between our thin slabs of one compound, the distance of the substrate's own lines from each other varies by up to about 0.4 eV (0.7 in SrTiO₃). No shift of a surface species from a free molecule was checked against measurements, and such a one also has the error of the face's vacuum level. The lines are for this coverage, and include the field of the species in the other cells. In three PBEsol tests outside metals, a quarter of the coverage moved a line by 0.14 to 0.37 eV, or 14 to 27% of the species' change to the vacuum level. A line also depends on its structure: bonds 0.02 Å shorter moved one molecule's Hf 4f by 0.22 eV.", "substrate": {"about": "Its own lines are of a hole on one atom near the clean slab's middle, which is only 4 Å under its outermost atoms, moved by their initial-state shifts to the mean of that element's atoms there.", "binding_energy_eV": {"Al 2p3/2": {"r²SCAN": 77.52, "HSE06": 77.42, "PBEsol": 77.28}, "O 1s": {"r²SCAN": 534.24, "HSE06": 534.16, "PBEsol": 534.34}}, "standard_deviation_of_those_atoms'_levels_in_r²SCAN_eV": {"Al": 0.13, "O": 0.04}, "electronic_permittivity_in_the_slab's_middle_in_r²SCAN": 3.2, "change_of_the_vacuum_level_from_the_clean_face's_in_r²SCAN_eV": -0.12}, "lines": [{"line": "N 1s", "atom": "N1", "which_is": "N in aniline (which has no bond to the surface), bonded to 2 H and C", "atoms_like_it_with_itself": 1, "bond_lengths_ang": {"H": [1.01, 1.01], "C": [1.4]}, "hydrogen_bonds": ["accepted from O, 2.02 Å from the H"], "height_over_the_clean_face's_outermost_heavy_atom_ang": 2.8, "binding_energy_eV": {"r²SCAN": 404.77, "HSE06": 404.77, "PBEsol": 404.78}, "shifts": [{"from": "free aniline's N bonded to 2 H and C", "eV": {"r²SCAN": -0.51, "HSE06": -0.51, "PBEsol": -0.53}, "initial-state_part_in_r²SCAN_eV": 0.34, "final-state_part_in_r²SCAN_eV": -0.85}], "in_r²SCAN": {"bader_charge_without_and_with_the_hole_e": [-1.28, -1.23], "species'_gain_of_bader_electrons_with_the_hole": 0.07, "correction_for_the_hole's_images_already_included_eV": 2.6}}, {"line": "C 1s", "atom": "C2", "which_is": "C in aniline (which has no bond to the surface), bonded to 2 C and N", "atoms_like_it_with_itself": 1, "bond_lengths_ang": {"C": [1.4, 1.4], "N": [1.4]}, "height_over_the_clean_face's_outermost_heavy_atom_ang": 3.0, "binding_energy_eV": {"r²SCAN": 290.74, "HSE06": 290.8, "PBEsol": 290.77}, "shifts": [{"from": "free aniline's C bonded to N and 2 C", "eV": {"r²SCAN": -0.6, "HSE06": -0.61, "PBEsol": -0.63}, "initial-state_part_in_r²SCAN_eV": 0.25, "final-state_part_in_r²SCAN_eV": -0.85}], "in_r²SCAN": {"bader_charge_without_and_with_the_hole_e": [0.27, -0.85], "species'_gain_of_bader_electrons_with_the_hole": 0.08, "correction_for_the_hole's_images_already_included_eV": 2.61}}, {"line": "C 1s", "atom": "C3", "which_is": "C in aniline (which has no bond to the surface), bonded to H and 2 C", "atoms_like_it_with_itself": 5, "bond_lengths_ang": {"H": [1.08], "C": [1.39, 1.4]}, "height_over_the_clean_face's_outermost_heavy_atom_ang": 3.1, "binding_energy_eV": {"r²SCAN": 289.37, "HSE06": 289.42, "PBEsol": 289.43}, "shifts": [{"from": "free aniline's C bonded to H and 2 C (the one at 289.86 eV in r²SCAN, 1.39 and 1.40 Å from its heavy neighbours)", "eV": {"r²SCAN": -0.49, "HSE06": -0.49, "PBEsol": -0.53}, "initial-state_part_in_r²SCAN_eV": 0.31, "final-state_part_in_r²SCAN_eV": -0.8}], "in_r²SCAN": {"bader_charge_without_and_with_the_hole_e": [0.04, -1.24], "species'_gain_of_bader_electrons_with_the_hole": 0.07, "range_of_the_like_atoms'_initial-state_shifts_from_this_one_eV": [-0.12, 0.11], "correction_for_the_hole's_images_already_included_eV": 2.63}}], "agreement_of_the_functionals": {"shifts_whose_sign_they_agree_on": 3, "shifts_whose_sign_they_disagree_on": 0, "their_mean_span": "0.03 eV, or 5% of the shifts' mean size"}, "structure": {"about": "In Å, with z along the outward normal. The atoms with lines are numbered, and the rest of the species and the slab's nearest atoms follow.", "cell_ang": [[12.576, 0.0, 0.0], [-6.288, 10.891, 0.0], [0.0, 0.0, 20.0]], "atoms": ["N1 0.00 0.00 0.00", "C2 -1.16 -0.76 0.20", "C3 -1.07 -2.14 0.34", "C -2.23 -2.91 0.46", "C -3.48 -2.31 0.42", "C -3.57 -0.93 0.26", "C -2.42 -0.16 0.16", "H 0.80 -0.31 0.53", "H -0.14 1.00 0.06", "H -0.10 -2.62 0.32", "H -2.14 -3.99 0.55", "H -4.38 -2.91 0.48", "H -4.54 -0.45 0.21", "H -2.50 0.91 0.00", "H 0.40 -0.52 -1.91", "H -2.05 -1.71 -1.94", "H -3.10 -3.68 -1.91", "H 1.66 1.28 -1.96", "H -3.01 2.84 -1.96", "H -6.37 -0.23 -1.94", "H -3.69 0.00 -2.53", "O -1.59 1.17 -2.78", "O 0.32 -0.83 -2.82", "H -0.84 1.79 -2.76", "H 0.01 -2.85 -2.74", "H -4.38 -1.54 -2.71", "O -4.12 0.84 -2.75", "O 1.27 1.61 -2.78", "O -2.40 -1.44 -2.80", "O -0.73 -3.48 -2.78", "H -5.50 -4.92 -1.96", "O -5.22 -2.01 -2.74", "O -3.26 -3.94 -2.82", "H 2.58 -3.35 -1.96"]}, "run_times": ["the ground state of a slab in VASP, in PBEsol and then r²SCAN and then HSE06, with its answer to a field (168 atoms): 1,412 s on 16 vCPUs (Intel Xeon).", "a core hole of a slab in VASP, in PBEsol and then r²SCAN and then HSE06, 3 runs (168 atoms): 650 to 1,183 s each on 16 vCPUs (AMD EPYC)."]}